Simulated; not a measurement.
{"formula": "NaMgF3", "space_group": "Cmcm", "property": "band gap under pressure", "method": {"name": "r²SCAN, from cells of slightly less and more volume with the shape and atoms relaxed, at 0 K", "program": "dft", "known_error": "In our tests of r²SCAN on nine mostly stiff crystals without moments, the gap's dE/d ln V was on average 1.0 eV from the measured one and its dE/dP 7 meV per GPa, though a soft crystal's error per GPa can be many times that."}, "notes": ["The remaining notes are on the crystal's structure and ground state.", "A real form can lie above another if it is made at high pressure or temperature. DFT can also misrank two forms, as r²SCAN puts rutile above anatase, and hcp Co above bcc.", "The gap of a halide in r²SCAN is typically 25 to 35% too narrow, by our tests."], "values": {"gap_slope_with_pressure_meV_per_GPa": 97.2, "gap_slope_with_log_volume_eV": -6.87, "least_direct_gap_slope_with_log_volume_eV": -6.87, "hydrostatic_bulk_modulus_GPa": 70.6}, "measured": ["Measured: bulk modulus 54 GPa (powder, high-pressure XRD equation of state extrapolated to zero pressure)."], "structure": {"cell": {"a": 2.987, "b": 9.963, "c": 7.326}, "sites": [["Na", "4c", 0, 0.2561, 0.25], ["Mg", "4a", 0, 0, 0], ["F", "4c", 0, 0.9282, 0.25], ["F", "8f", 0, 0.3728, 0.5578]], "relaxed_in": "r²SCAN", "starting_structure": "a calculated one from the Materials Project"}, "ground_state": {"method": "r²SCAN", "program": "dft", "energy_above_hull_meV_per_atom": 28, "band_gap_eV": 7.92, "magnetic_order": "none"}, "notes_on_the_results": {"notes": ["With 2% less and more volume (steps of 0.02 in ln V), and the shape and atoms relaxed, the pressure changes by +1.48 and −1.34 GPa, which is a bulk modulus of 70.6 GPa. Each 1% of volume changes a by 0.28%, b by 0.47% and c by 0.24%.", "The r²SCAN gap changes by +138 meV when squeezed and by −136 meV when stretched, so dE/d ln V is −6.87 eV and dE/dP is 97.2 meV per GPa.", "The gap stays direct, so the least direct gap has nearly the same slope.", "The remaining notes are on the crystal's structure and ground state.", "The crystal lies 28 meV per atom above another structure of this formula, a measured one (COD 9010943) in space group Pnma."]}, "run_times": {"this_property": ["r²SCAN relaxation in a fixed cell, 6 runs (10 atoms, 432 k-points): from 8 s (3 steps) to 10 s (4 steps) on 16 vCPUs (AMD EPYC), summing to 54 s.", "r²SCAN single point with band energies, 3 runs (10 atoms, 96 k-points, bands at 52 k-points): 8 to 9 s each on 4 vCPUs (AMD EPYC), summing to 25 s.", "Together these used 16 vCPU-minutes."]}}